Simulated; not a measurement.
{"formula": "Li2MnSbSe4", "space_group": "P2/m", "property": "relaxed structure and formation energy", "method": {"name": "r²SCAN", "program": "dft", "known_error": "On magnetic metals in our tests, it missed measured formation enthalpies by 0.08 eV per atom and volumes by 2% on average. Its competing phases and elements may have used any of our builds. Put on one zero, their energies agreed within 0.13 meV per atom in nine of ten, but about one magnetic run in fifty ended in another state."}, "notes": ["The values with spin–orbit coupling rest on a further run, with no atom moved and the spins started along c. All the others leave it out.", "The hull is built from a list of measured and predicted phases of these elements, in the same method. Most of those were relaxed by a learned potential and then loosely by DFT, which in a few left the potential's cell as it was.", "In our tests the cohesive energies of 22 transition metals missed by 0.4 eV per atom on average, and a compound carries its elements' errors in proportion.", "The states at the Fermi level are averaged over about 0.1 eV.", "A label such as Li1 counts that element's sites, in the structure's order.", "Our list of phases has no other structure of this formula, so none was compared.", "A non-collinear magnetic order, of which none was calculated, may be lower.", "Without a U, r²SCAN can turn an insulating sulfide or selenide with moments into a metal, as r²SCAN did GaV₄S₈ in our tests, though most such metals had no gap in HSE06 either.", "r²SCAN can give a metal moments that are too large, or that the real one lacks, and can choose the wrong order."], "structure": {"cell": {"a": 6.787, "b": 3.852, "c": 6.858, "beta": 109.87}, "sites": [["Li", "1a", 0, 0, 0], ["Li", "1e", 0.5, 0.5, 0], ["Mn", "1f", 0, 0.5, 0.5], ["Sb", "1g", 0.5, 0, 0.5], ["Se", "2m", 0.2314, 0, 0.7321], ["Se", "2n", 0.2413, 0.5, 0.2424]], "relaxed_in": "r²SCAN", "before_relaxation": {"source": "a calculated one from the Alexandria database", "space_group": "P2/m", "cell": {"a": 6.783, "b": 3.891, "c": 6.824, "beta": 109.36}, "sites": [["Li", "1a", 0, 0, 0], ["Li", "1e", 0.5, 0.5, 0], ["Mn", "1f", 0, 0.5, 0.5], ["Sb", "1g", 0.5, 0, 0.5], ["Se", "2m", 0.2284, 0, 0.7356], ["Se", "2n", 0.2288, 0.5, 0.2494]]}}, "values": {"formation_energy_eV_per_atom": -0.839, "energy_above_hull_meV_per_atom": 33, "cohesive_energy_eV_per_atom": 3.22, "band_gap_eV": 0.0, "states_at_fermi_level_per_eV_per_atom": 0.42, "unenhanced_sommerfeld_coefficient_mJ_per_K2_per_mol_of_atoms": 0.99, "density_g_per_cm3": 4.99, "volume_Å3_per_atom": 21.08, "magnetic_order": "ferromagnetic", "kind_of_order_is_decided_in_this_method": true, "net_moment_μB_per_formula_unit": 4.24, "formation_energy_with_spin_orbit_eV_per_atom": -0.834, "band_gap_with_spin_orbit_eV": 0.0, "states_at_fermi_level_with_spin_orbit_per_eV_per_atom": 0.42, "dimensions_of_bonding": 3, "is_polar": false, "nearest_neighbours_Å": {"Mn–Se": 2.65, "Li–Se": 2.7, "Sb–Se": 2.79}, "neighbours": {"Li1": "6 Se (4 at 2.70 and 2 at 2.79 Å) [LiSe₆ octahedron]", "Li2": "6 Se (2 at 2.80 and 4 at 2.85 Å) [LiSe₆ octahedron, angles 85 to 95°]", "Mn": "6 Se (4 at 2.65 and 2 at 2.79 Å) [MnSe₆ octahedron, angles 87 to 93°]", "Sb": "6 Se (4 at 2.79 and 2 at 2.80 Å) [SbSe₆ octahedron]", "Se1": "2 Mn at 2.65 Å, 3 Li (1 at 2.79 and 2 at 2.85 Å) and 1 Sb at 2.80 Å", "Se2": "3 Li (2 at 2.70 and 1 at 2.80 Å), 1 Mn at 2.79 Å and 2 Sb at 2.79 Å"}, "shortest_distances_of_other_pairs_Å": {"Li–Li": 3.85, "Mn–Mn": 3.85, "Sb–Sb": 3.85, "Mn–Sb": 3.9, "Li–Mn": 3.92, "Li–Sb": 3.92}, "lowest_mixture_of_other_formulas": [{"formula": "MnSb2Se4", "space_group": "C2/m", "share_of_atoms": 0.438, "formation_energy_eV_per_atom": -0.477, "structure_is_from": "the Materials Project"}, {"formula": "Li2Se", "space_group": "Fm-3m", "share_of_atoms": 0.375, "formation_energy_eV_per_atom": -1.429, "structure_is_from": "the Materials Project"}, {"formula": "MnSe2", "space_group": "P-3m1", "share_of_atoms": 0.188, "formation_energy_eV_per_atom": -0.675, "structure_is_by_analogy": true}], "energy_above_that_mixture_meV_per_atom": 33}, "notes_on_the_results": {"notes": ["DFT reaches this structure both by itself and after a learned potential has taken the relaxation's first steps. No distortion of lower symmetry was looked for, except any that an order of spins or orbitals brings, so the crystal may be unstable against one.", "Through its 6 Se, Li1 shares edges with 6 Li, 4 Mn and 2 Sb, and corners with 6 Sb. Through its 6 Se, Li2 shares edges with 6 Li, 2 Mn and 4 Sb, and corners with 6 Mn. Through its 6 Se, Mn shares edges with 6 Li, 2 Mn and 4 Sb, and corners with 6 Li. Through its 6 Se, Sb shares edges with 6 Li, 4 Mn and 2 Sb, and corners with 6 Li.", "The formation energy is relative to bcc Li, antiferromagnetic δ-Mn (lower in r²SCAN than its usual form), rhombohedral Sb and trigonal Se.", "The MnSe₂ in the mixture lies 46 meV per atom below a measured form, which is in space group Pa-3 (COD 1010097)."]}, "run_times": {"relaxation_and_ground_state": ["The learned potential PET-OMat, first guess at the structure, which DFT may not use (8 atoms): 6 s on 4 vCPUs (AMD EPYC).", "r²SCAN single point, 4 runs (8 atoms, spin-polarised): from 7 s (54 k-points) to 26 s (210 k-points, light settings) on 4 vCPUs, summing to 67 s.", "r²SCAN single point, 16 runs (spin-polarised): from 5 s (8 atoms, 240 k-points, light settings) to 77 s (32 atoms, 160 k-points) on 16 vCPUs, summing to 4.9 min.", "r²SCAN relaxation, 3 runs (spin-polarised): from 9 s (8 atoms, 96 k-points, 5 steps) to 30 s (16 atoms, 120 k-points, 5 steps) on 16 vCPUs (Intel Xeon), summing to 65 s.", "r²SCAN single point with band energies, 3 runs (8 atoms, 640 k-points, spin-polarised): from 14 s (bands at 15 k-points) to 29 s (bands at 40 k-points) on 16 vCPUs, summing to 60 s.", "r²SCAN single point with density of states (8 atoms, 128 k-points, 1,024-point k-mesh for the density of states, spin-polarised): 19 s on 16 vCPUs (Intel Xeon).", "r²SCAN+SOC single point with density of states (8 atoms, 128 k-points, 1,024-point k-mesh for the density of states): 83 s on 16 vCPUs (Intel Xeon).", "Together these used 2.4 vCPU-hours."]}}